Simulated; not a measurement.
{"formula": "Ac3Cu2CmO8", "space_group": "P4mm", "property": "magnetic ground state among collinear orders", "method": {"name": "r²SCAN", "program": "dft", "known_error": "On compounds of Ce, Yb and the actinides in our tests, it told rightly whether a magnet has a net moment or is an antiferromagnet in 29 of 41, and gave moments to 30 of 43 that have no magnetic order."}, "notes": ["The moments are spins alone, and a site's is that within a sphere whose radius is about 0.4 of its atom's shortest bond.", "A label such as Cu1 counts that element's sites, in the structure's order.", "The values with spin–orbit coupling rest on a further run, with no atom moved and the spins started along c. All the others leave it out.", "Nearly all the compounds of Cm from which the hull is built are copies of like elements' compounds, so a missing competing phase is likelier than usual.", "r²SCAN binds monovalent Cu in oxides too weakly against divalent Cu and the metal, by about 0.1 eV for each Cu atom in our test against measurement. So it makes Cu₂O unstable against CuO and Cu, though the real one is stable.", "The fillings of the 5f orbitals in these states weren't compared, so some of the difference between them may not be a coupling of the spins.", "Without a U, r²SCAN can turn an insulating oxide or halide with moments into a metal.", "r²SCAN can give a metal moments that are too large, or that the real one lacks, and can choose the wrong order."], "caution": "Some of these results are doubtful; see the notes after them.", "values": {"magnetic_order": "antiferromagnetic", "kind_of_order_is_decided_in_this_method": true, "net_moment_μB_per_formula_unit": 0.0, "site_moments_μB": {"Cu1": [0.44, -0.44], "Cu2": [0.38, -0.38], "Cm": [6.3, -6.3]}, "with_spin_orbit": {"sizes_of_spin_moments_μB": {"Cu": 0.38, "Cm": 6.07}}, "without_it_on_the_same_k_points": {"sizes_of_spin_moments_μB": {"Cu": 0.41, "Cm": 6.3}}, "list_of_orders": [{"order": "the ground state's order (spins opposed in half of the Cm–Cu1 pairs at 3.32 Å, all of the Cu1–Cu1 pairs at 4.04 Å, all of the Cu2–Cu2 pairs at 4.04 Å, all of the Cm–Cm pairs at 4.04 Å and all of the Cm–Cu2 pairs at 4.50 Å)", "energy_meV_per_magnetic_atom": -25}, {"order": "spins opposed in half of the Cm–Cu1 pairs at 3.32 Å, all of the Cu1–Cu1 pairs at 4.04 Å, all of the Cu2–Cu2 pairs at 4.04 Å, all of the Cm–Cm pairs at 4.04 Å and none of the Cm–Cu2 pairs at 4.50 Å", "energy_meV_per_magnetic_atom": -24}, {"order": "parallel spins (no moment on Cu)", "energy_meV_per_magnetic_atom": 0}]}, "structure": {"cell": {"a": 4.04, "c": 12.939}, "sites": [["Cu", "1a", 0, 0, 0], ["Cu", "1b", 0.5, 0.5, 0.4807], ["Ac", "1a", 0, 0, 0.3328], ["Ac", "1a", 0, 0, 0.632], ["Ac", "1b", 0.5, 0.5, 0.8442], ["Cm", "1b", 0.5, 0.5, 0.1329], ["O", "2c", 0.5, 0, 0.2241], ["O", "2c", 0.5, 0, 0.4797], ["O", "2c", 0.5, 0, 0.7381], ["O", "2c", 0.5, 0, 0.9969]], "relaxed_in": "r²SCAN", "starting_structure": "a guess, made by putting other elements into another crystal's structure, with its cell estimated from like compounds, by learned potentials and a fit to DFT's volumes"}, "ground_state": {"method": "r²SCAN", "program": "dft", "energy_above_hull_meV_per_atom": 33}, "notes_on_the_results": {"notes": ["By their coarse meshes of k-points, the list's energies can be several meV off.", "Spins are opposed in all of the Cm–Cm pairs at 4.04 Å and in none at 5.71 Å. The spins form alternating (110) layers, 2.9 Å apart. The pairs that O bridges at over 140° are Cu–O–Cu at 4.04 Å (178 to 179°), all opposed.", "This is the lowest state found from 16 collinear starts. The list's distances and energies, per Cm, are from rougher runs with fewer k-points, on the structure relaxed from parallel spins. With the two compared states relaxed and with the full k-points, this state lies 33 meV per Cm below parallel spins. The list leaves out further states, from +0.2 up.", "Spin–orbit coupling takes the ground state's density of states at the Fermi level from 0.25 to 0.33 per eV per atom."]}}